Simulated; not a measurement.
{"formula": "Ba2LaCu2NbO8", "space_group": "I4/mcm", "property": "electric field gradients and quadrupole couplings", "method": {"name": "r²SCAN+U (U = 3 eV on Cu)", "program": "dft", "known_error": "In our tests on 74 crystals, none a known magnet or with a U, 83 quadrupole couplings lay typically 10% from the measured ones, but small ones can be far off, and in four salts with nearly degenerate d orbitals Fe's Mössbauer splittings were mostly 1.6 to 3 times too large."}, "notes": ["The gradients are for atoms at rest. Vzz is the tensor's principal value of largest size. A coupling is the size of eQVzz/h, for the isotope's tabulated quadrupole moment Q (Stone, IAEA, INDC(NDS)-0833, 2021). A site's number counts its element's sites in the structure's order.", "The gradients are those of the magnetic state, whose order, uneven filling of the orbitals or slight distortion can give a site a gradient or an asymmetry that the structure's symmetry forbids. Where it makes a site's atoms differ, the largest is given. An NQR line leaves out the hyperfine field of that order, which would split it.", "The remaining notes are on the crystal's structure and ground state.", "In our tests on ten oxides and oxychlorides of divalent Cu, the gap in r²SCAN with a U missed measured ones by 0.4 eV on average, and was from 1.0 too narrow to 0.4 too wide.", "r²SCAN+U can choose the wrong magnetic order, or give one to a crystal that really has none."], "caution": "The crystal's structure or ground state is in some doubt; see the notes after the results.", "values": {"sites": {"Ba": {"Vzz_1e21_V_per_m2": -1.77, "asymmetry": 0.53, "isotope": "137Ba", "quadrupole_coupling_size_MHz": 10.1, "highest_NQR_line_MHz": 5.28}, "La": {"Vzz_1e21_V_per_m2": -8.81, "asymmetry": 0.0, "isotope": "139La", "quadrupole_coupling_size_MHz": 43.9, "highest_NQR_line_MHz": 9.4}, "Cu": {"Vzz_1e21_V_per_m2": -12.4, "asymmetry": 0.0, "Vzz_axis": "along c", "isotope": "63Cu", "quadrupole_coupling_size_MHz": 66.1, "highest_NQR_line_MHz": 33.1}, "Nb": {"Vzz_1e21_V_per_m2": -10.2, "asymmetry": 0.0, "isotope": "93Nb", "quadrupole_coupling_size_MHz": 78.8, "highest_NQR_line_MHz": 13.1}, "O1": {"Vzz_1e21_V_per_m2": -0.086, "asymmetry": 0.0, "isotope": "17O", "quadrupole_coupling_size_MHz": 0.053, "highest_NQR_line_MHz": 0.016}, "O2": {"Vzz_1e21_V_per_m2": -1.72, "asymmetry": 0.62, "isotope": "17O", "quadrupole_coupling_size_MHz": 1.07, "highest_NQR_line_MHz": 0.3}, "O3": {"Vzz_1e21_V_per_m2": 10.8, "asymmetry": 0.28, "isotope": "17O", "quadrupole_coupling_size_MHz": 6.68, "highest_NQR_line_MHz": 1.97}}}, "structure": {"cell": {"a": 5.61, "c": 24.182}, "sites": [["Ba", "8g", 0, 0.5, 0.0973], ["La", "4b", 0, 0.5, 0.25], ["Cu", "8f", 0, 0, 0.1768], ["Nb", "4c", 0, 0, 0], ["O", "8f", 0, 0, 0.0809], ["O", "8h", 0.2121, 0.7121, 0], ["O", "16l", 0.2493, 0.7493, 0.3149]], "relaxed_in": "r²SCAN+U (U = 3 eV on Cu)", "starting_structure": "a calculated one from the Materials Project"}, "ground_state": {"method": "r²SCAN+U", "program": "dft", "energy_above_hull_meV_per_atom": 0, "magnetic_order": "antiferromagnetic"}, "notes_on_the_results": {"notes": ["By Löwdin's projections, Cu's d orbitals hold 9.33 electrons, and dxy + dx²−y² − (dxz + dyz)/2 − dz² is −0.55, with z along the axis of Vzz. These counts move charge from anions to cations, so they compare only between sites with like neighbours, and to about 0.03 electron. A positive imbalance makes Vzz more positive, but uneven p orbitals, which aren't counted, often outweigh it.", "The remaining notes are on the crystal's structure and ground state.", "The electrons with a U may settle in several states, and this is the lowest that a search found in this cell."]}, "run_times": {"this_property": ["r²SCAN+U single point with electric field gradients (28 atoms, 100 k-points, spin-polarised): 33 s on 16 vCPUs (AMD EPYC).", "r²SCAN+U single point (28 atoms, 100 k-points, spin-polarised): 40 s on 16 vCPUs (AMD EPYC).", "Together these used 19 vCPU-minutes."]}}